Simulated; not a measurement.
{"material": "AlN with In on 4.17% of the cation sites, stress-free", "series": ["AlN with 2 X on cation sites, in a cell of 48 formula units, stress-free: the element X changes", "Wurtzites with 2 In on cation sites, in a cell of 48 formula units, stress-free: the host changes", "AlN with n In on cation sites, in a cell of 48 formula units, stress-free: the number n changes"], "method": "Plane-wave PAW DFT in our DFT code, with static nuclei, in a neutral periodic cell of 48 formula units, Al46In2N48. Structures were searched with the learned potential PET-MAD, which also proposed the steps, and relaxed on r²SCAN+rVV10's forces at the k-point (¼, ¼, ¼). Values in r²SCAN, PBEsol and LDA are each relaxed again in that functional, on its own lattice, and HSE06's are single points on the r²SCAN+rVV10 structures. Energies, gaps and charges are taken on four k-points that include Γ, after a search for lower electronic states, which also tries spin in the main method, and in the others if the gap is narrow. A gap is between the last filled and the first empty level there, a defect's included. The smooth cutoff is centred at 570 eV, or 510 eV in HSE06. The cell's size and c/a are free, and it keeps its hexagonal or cubic shape. The cations are in one fixed quasi-random arrangement. Coordinations are Hoppe's effective ones, with their weighted bond lengths. The layered structure is the wurtzite's own cell, relaxed with each column's mean buckling held at zero, so it needn't be a minimum. Rock salt and zinc blende have a quasi-random arrangement of their own. Two cells' levels are lined up by the mean electrostatic potential at their N atoms. There is no vibrational, surface or interface energy.", "known_errors": ["The checks against measurements give mean differences, for r²SCAN+rVV10 unless another method is named. Our marks were set beforehand. A value's is in brackets, and changes between compositions or stresses have to be within 50% of their size, with 80% going the right way.", "The lattice constant a, against AlScN and GaScN films: 0.8% off on 13 values (mark 1%); the changes are 31% off; 9 of 9 go the right way. This met our marks.", "The ratio c/a, against AlScN, AlBN, GaScN and ZnMgO films: 0.9% off on 20 values (mark 1.5%); the changes are 33% off; 12 of 12 go the right way. This met our marks.", "The HSE06 gap, against AlScN, AlBN, AlYN and ZnMgO films: 12% off on 13 values (mark 10%); the changes are 39% off; 7 of 8 go the right way. This missed our marks.", "The dopant's share past which rock salt is lower than wurtzite, against where it first appears in films: 33% off on 4 values (mark 25%). This missed our marks. It's 49% against 35 to 40% in AlScN, 37% against 58% in ZnMgO, and 19% against 30% in AlCrN.", "Other dopants weren't checked, nor the effects of vacancies or strain.", "VASP's r²SCAN+rVV10 differs by 1% on 7 energies (of 339 meV per formula unit on average).", "In undoped crystals, on 33 energies (of 350 meV per formula unit on average), the differences from the RPA are 3% for r²SCAN+rVV10, 5% for r²SCAN, 9% for PBEsol, 6% for LDA and 4% for HSE06.", "A doped cell's stress-free phases are searched twice, the second time harder. So a lower form may remain.", "Another quasi-random arrangement of the dopants changed 36 energies between phases by 5% on average, and 27 meV per formula unit at most."], "energy_over_the_wurtzite_phase_meV_per_formula_unit": {"layered hexagonal (held flat)": {"r²SCAN+rVV10": 246.5, "r²SCAN": 256.4, "PBEsol": 213.4, "LDA": 212.1, "HSE06": 245.2, "methods_agree_on_the_sign": "yes"}, "rock salt": {"r²SCAN+rVV10": 356.7, "r²SCAN": 398.8, "PBEsol": 266.5, "LDA": 255.2, "HSE06": 350.6, "methods_agree_on_the_sign": "yes"}, "zinc blende": {"r²SCAN+rVV10": 43.6, "r²SCAN": 44.0, "PBEsol": 40.0, "LDA": 40.2, "HSE06": 47.9, "methods_agree_on_the_sign": "yes"}}, "lowest_of_these": {"r²SCAN+rVV10": "wurtzite", "r²SCAN": "wurtzite", "PBEsol": "wurtzite", "LDA": "wurtzite", "HSE06": "wurtzite"}, "changes": {"from": "AlN, stress-free", "the layered hexagonal (held flat) phase's energy over the wurtzite phase's, in meV per formula unit": {"r²SCAN+rVV10": 29.1, "r²SCAN": 29.0, "PBEsol": 28.7, "LDA": 30.9, "HSE06": 29.3, "methods_agree_on_the_sign": "yes"}, "the rock salt phase's energy over the wurtzite phase's, in meV per formula unit": {"r²SCAN+rVV10": 55.8, "r²SCAN": 56.6, "PBEsol": 57.8, "LDA": 61.2, "HSE06": 60.2, "methods_agree_on_the_sign": "yes"}, "the zinc blende phase's energy over the wurtzite phase's, in meV per formula unit": {"r²SCAN+rVV10": -4.3, "r²SCAN": -4.3, "PBEsol": -4.5, "LDA": -4.9, "HSE06": -4.4, "methods_agree_on_the_sign": "yes"}, "the wurtzite phase's gap, in eV": {"r²SCAN+rVV10": -0.47, "r²SCAN": -0.47, "PBEsol": -0.39, "LDA": -0.44, "HSE06": -0.44, "methods_agree_on_the_sign": "yes"}, "the wurtzite phase's last filled and first empty levels, in eV": {"HSE06": [0.08, -0.35]}}, "phases": {"wurtzite": {"search": "PET-MAD relaxed 51 starts, of which 51 kept this phase, and r²SCAN+rVV10 refined 2.", "r²SCAN+rVV10": {"a_A": 3.121, "c_A": 5.006, "c_over_a": 1.604, "mean_u": 0.3813, "least_and_most_buckling_of_a_column_A": [0.48, 0.62], "volume_per_cation_site_A3": 21.11, "by_element": {"Al": {"coordination": 4.0, "bond_A": 1.892, "bader_charge_e": 2.5}, "In": {"coordination": 4.0, "bond_A": 2.102, "bader_charge_e": 1.55}, "N": {"coordination": 3.9, "bond_A": 1.896, "bader_charge_e": -2.46}}}, "r²SCAN": {"a_A": 3.124, "c_A": 5.013}, "PBEsol": {"a_A": 3.129, "c_A": 5.017}, "LDA": {"a_A": 3.105, "c_A": 4.978}, "gap_eV": {"r²SCAN+rVV10": 4.42, "r²SCAN": 4.43, "PBEsol": 3.72, "LDA": 3.98, "HSE06": 5.19}}, "layered hexagonal (held flat)": {"r²SCAN+rVV10": {"a_A": 3.306, "c_A": 4.183, "c_over_a": 1.265, "mean_u": 0.5, "least_and_most_buckling_of_a_column_A": [0.0, 0.0], "volume_per_cation_site_A3": 19.8, "by_element": {"Al": {"coordination": 4.6, "bond_A": 1.948, "bader_charge_e": 2.53}, "In": {"coordination": 4.9, "bond_A": 2.125, "bader_charge_e": 1.67}, "N": {"coordination": 4.6, "bond_A": 1.952, "bader_charge_e": -2.49}}}, "r²SCAN": {"a_A": 3.309, "c_A": 4.191}, "PBEsol": {"a_A": 3.317, "c_A": 4.192}, "LDA": {"a_A": 3.292, "c_A": 4.152}, "gap_eV": {"r²SCAN+rVV10": 3.64, "r²SCAN": 3.65, "PBEsol": 2.99, "LDA": 3.25, "HSE06": 4.4}, "last_filled_and_first_empty_levels'_shifts_from_the_wurtzite_phase_eV": {"HSE06": [1.15, 0.35]}}, "rock salt": {"search": "PET-MAD relaxed 51 starts, of which 51 kept this phase, and r²SCAN+rVV10 refined 2.", "r²SCAN+rVV10": {"a_A": 4.068, "volume_per_cation_site_A3": 16.82, "by_element": {"Al": {"coordination": 6.0, "bond_A": 2.027, "bader_charge_e": 2.54}, "In": {"coordination": 6.0, "bond_A": 2.152, "bader_charge_e": 1.76}, "N": {"coordination": 5.9, "bond_A": 2.03, "bader_charge_e": -2.51}}}, "r²SCAN": {"a_A": 4.072}, "PBEsol": {"a_A": 4.078}, "LDA": {"a_A": 4.044}, "gap_eV": {"r²SCAN+rVV10": 5.16, "r²SCAN": 5.14, "PBEsol": 4.21, "LDA": 4.35, "HSE06": 5.79}, "last_filled_and_first_empty_levels'_shifts_from_the_wurtzite_phase_eV": {"HSE06": [0.81, 1.41]}}, "zinc blende": {"search": "PET-MAD relaxed 51 starts, of which 51 kept this phase, and r²SCAN+rVV10 refined 2.", "r²SCAN+rVV10": {"a_A": 4.39, "volume_per_cation_site_A3": 21.15, "by_element": {"Al": {"coordination": 4.0, "bond_A": 1.893, "bader_charge_e": 2.49}, "In": {"coordination": 4.0, "bond_A": 2.104, "bader_charge_e": 1.51}, "N": {"coordination": 3.9, "bond_A": 1.897, "bader_charge_e": -2.45}}}, "r²SCAN": {"a_A": 4.395}, "PBEsol": {"a_A": 4.401}, "LDA": {"a_A": 4.366}, "gap_eV": {"r²SCAN+rVV10": 3.85, "r²SCAN": 3.89, "PBEsol": 3.17, "LDA": 3.22, "HSE06": 4.49}, "last_filled_and_first_empty_levels'_shifts_from_the_wurtzite_phase_eV": {"HSE06": [-0.12, -0.81]}}}, "r²SCAN+rVV10_structure_of_the_wurtzite_phase": {"cell_A": [[9.362, 0.0, 0.0], [0.0, 10.81, 0.0], [0.0, 0.0, 10.012]], "fractional_positions": {"Al": "0.9994 0.0011 0.0001; 0.1654 0.2515 0.9998; 0.0015 0.1671 0.2499; 0.1660 0.4180 0.2497; 0.9975 0.9996 0.4998; 0.1651 0.2548 0.4999; 0.0006 0.1667 0.7493; 0.1666 0.4174 0.7497; 0.9997 0.4999 0.9996; 0.1664 0.7482 0.0003; 0.0023 0.6668 0.2499; 0.1636 0.9150 0.2455; 0.9981 0.4998 0.4997; 0.1636 0.7469 0.4995; 0.0007 0.6659 0.7501; 0.1646 0.9154 0.7551; 0.3328 0.0007 0.0003; 0.5006 0.2503 0.0001; 0.3317 0.1703 0.2461; 0.4991 0.4131 0.2497; 0.5015 0.2537 0.4996; 0.3329 0.1691 0.7549; 0.4988 0.4161 0.7502; 0.3332 0.4999 0.9998; 0.4974 0.7502 0.9962; 0.3303 0.6670 0.2500; 0.4998 0.9183 0.2457; 0.3336 0.5006 0.4992; 0.5011 0.7479 0.5053; 0.3322 0.6663 0.7497; 0.5017 0.9171 0.7555; 0.6679 0.0008 0.0001; 0.8340 0.2492 0.9997; 0.6667 0.1662 0.2494; 0.8348 0.4122 0.2494; 0.6696 0.9990 0.4994; 0.8334 0.2487 0.4996; 0.6664 0.1667 0.7495; 0.8346 0.4150 0.7504; 0.6671 0.4966 0.9958; 0.8363 0.7518 0.9960; 0.8365 0.9202 0.2498; 0.6684 0.4972 0.5056; 0.8356 0.7511 0.5050; 0.6673 0.6663 0.7503; 0.8337 0.9180 0.7500", "In": "0.3329 0.0006 0.4993; 0.6671 0.6662 0.2504", "N": "0.0008 0.0031 0.1890; 0.1648 0.2527 0.1891; 0.0011 0.1666 0.4409; 0.1651 0.4201 0.4400; 0.0011 0.0000 0.6904; 0.1671 0.2507 0.6905; 0.0005 0.1669 0.9392; 0.1665 0.4174 0.9400; 0.9986 0.5001 0.1903; 0.1664 0.7481 0.1893; 0.9973 0.6648 0.4406; 0.1499 0.9076 0.4331; 0.9996 0.4997 0.6899; 0.1663 0.7503 0.6901; 0.0009 0.6655 0.9389; 0.1652 0.9154 0.9445; 0.3312 0.0023 0.1927; 0.5003 0.2482 0.1892; 0.3329 0.1849 0.4337; 0.5020 0.4194 0.4405; 0.3327 0.0005 0.7108; 0.4994 0.2497 0.6903; 0.3327 0.1685 0.9440; 0.4983 0.4160 0.9392; 0.3339 0.4998 0.1909; 0.4834 0.7569 0.1825; 0.3339 0.6675 0.4412; 0.5164 0.9070 0.4335; 0.3333 0.5001 0.6895; 0.4990 0.7511 0.6950; 0.3319 0.6655 0.9386; 0.5013 0.9179 0.9435; 0.6681 0.0003 0.1895; 0.8348 0.2470 0.1903; 0.6660 0.1662 0.4405; 0.8329 0.4149 0.4405; 0.6661 0.0000 0.6901; 0.8335 0.2490 0.6897; 0.6668 0.1671 0.9398; 0.8352 0.4150 0.9394; 0.6672 0.4823 0.1832; 0.8500 0.7593 0.1836; 0.6691 0.6643 0.4619; 0.8337 0.9162 0.4406; 0.6671 0.4979 0.6950; 0.8349 0.7510 0.6945; 0.6672 0.6662 0.9425; 0.8336 0.9186 0.9388"}}, "run_times": ["one phase's search with PET-MAD, and its r²SCAN+rVV10 relaxations in our DFT code, 3 runs (96 atoms): 128 to 142 s each on 4 vCPUs (AMD EPYC).", "one phase's search with PET-MAD, and its r²SCAN+rVV10 relaxations in our DFT code, 3 runs (96 atoms): 98 to 111 s each on 8 vCPUs (AMD EPYC).", "one route's r²SCAN+rVV10 relaxations and elastic bands in our DFT code, with starts and steps from PET-MAD (96 atoms): 703 s on 4 vCPUs (AMD EPYC).", "r²SCAN+rVV10 single points in our DFT code, with a search for lower electronic states and Bader charges (96 atoms): 190 s on 16 vCPUs (AMD EPYC).", "the phases, bands and saddle relaxed again in r²SCAN, in our DFT code, with steps from PET-MAD (96 atoms): 374 s on 8 vCPUs (AMD EPYC).", "r²SCAN single points in our DFT code, with a search for lower electronic states (96 atoms): 40 s on 16 vCPUs (AMD EPYC).", "the phases, bands and saddle relaxed again in PBEsol, in our DFT code, with steps from PET-MAD (96 atoms): 354 s on 8 vCPUs (AMD EPYC).", "PBEsol single points in our DFT code, with a search for lower electronic states (96 atoms): 36 s on 16 vCPUs (AMD EPYC).", "the phases, bands and saddle relaxed again in LDA, in our DFT code, with steps from PET-MAD (96 atoms): 348 s on 8 vCPUs (AMD EPYC).", "LDA single points in our DFT code, with a search for lower electronic states (96 atoms): 22 s on 16 vCPUs (AMD EPYC).", "HSE06 single points in our DFT code, with a search for lower electronic states (96 atoms): 33 s on one H200."]}